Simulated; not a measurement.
{"formula": "Ca2Ta2O7", "space_group": "C2", "property": "relaxed structure and ground state", "method": {"name": "r²SCAN+D3", "program": "dft", "in_general": "The crystal is relaxed with density functional theory in a plane-wave PAW code, using r²SCAN+D3, with spin. That is r²SCAN, a meta-GGA functional, with the D3(BJ) correction for dispersion forces. DFT starts from a learned potential's guess (PET-MAD or PET-OMat) where that lies near the starting structure, and from the starting structure too where the guess goes far. A few collinear magnetic orders are tried wherever a moment survives, and the relaxation keeps the starting symmetry unless such an order lowers it. All this is at 0 K, for perfectly ordered crystals, without zero-point energy, spin–orbit coupling or a Hubbard U. D3 adds an attraction between pairs of atoms, whose strength goes by their elements and their numbers of neighbours. It is used with Becke–Johnson damping and without its three-body term. D4 has one, but its pair terms differ too, since they depend on charges and have other fitted numbers. In the binding between layers, chains or molecules, that difference outweighed the triples in about half of 38 crystals that we compared. For some elements the pairs' strength can change abruptly with the number of neighbours, which put steps of up to 75 meV per atom in the energies of their measured crystals as we scaled the cells. Such steps turned up with Cr, Mn, Fe, Co, Ni, Ge, Mo, Tc, Ru, Pd, In, Sn, W, Re, Tl and Pb, though seldom with some of them."}, "structure": {"cell": {"a": 12.682, "b": 7.356, "c": 42.363, "beta": 95.68}, "sites": [["Ca", "2a", 0, 0, 0], ["Ca", "2b", 0, 0.018, 0.5], ["Ca", "4c", 0.0284, 0.2942, 0.3562], ["Ca", "4c", 0.0695, 0.7897, 0.9269], ["Ca", "4c", 0.0743, 0.031, 0.7154], ["Ca", "4c", 0.1037, 0.7528, 0.5678], ["Ca", "4c", 0.1022, 0.2636, 0.5715], ["Ca", "4c", 0.1242, 0.5146, 0.8596], ["Ca", "4c", 0.1273, 0.28, 0.1397], ["Ca", "4c", 0.1232, 0.7884, 0.143], ["Ca", "4c", 0.1503, 0.5223, 0.4262], ["Ca", "4c", 0.1751, 0.7728, 0.2879], ["Ca", "4c", 0.184, 0.2715, 0.7878], ["Ca", "4c", 0.1927, 0.2637, 0.2918], ["Ca", "4c", 0.2465, 0.2431, 0.0031], ["Ta", "2a", 0, 0.5425, 0], ["Ta", "2b", 0, 0.513, 0.5], ["Ta", "4c", 0.0363, 0.7728, 0.3559], ["Ta", "4c", 0.0617, 0.2648, 0.9307], ["Ta", "4c", 0.0607, 0.5284, 0.2105], ["Ta", "4c", 0.0656, 0.0277, 0.2186], ["Ta", "4c", 0.0703, 0.5011, 0.7165], ["Ta", "4c", 0.1176, 0.0189, 0.8555], ["Ta", "4c", 0.1299, 0.034, 0.4281], ["Ta", "4c", 0.1869, 0.7773, 0.784], ["Ta", "4c", 0.1888, 0.0116, 0.0705], ["Ta", "4c", 0.1881, 0.5146, 0.0716], ["Ta", "4c", 0.2112, 0.0185, 0.6417], ["Ta", "4c", 0.2119, 0.521, 0.641], ["Ta", "4c", 0.2484, 0.7667, 0.4981], ["O", "4c", 0.0023, 0.7067, 0.3119], ["O", "4c", 0.0035, 0.5141, 0.4534], ["O", "4c", 0.0042, 0.013, 0.4493], ["O", "4c", 0.0153, 0.3107, 0.3041], ["O", "4c", 0.0181, 0.0286, 0.1702], ["O", "4c", 0.0186, 0.2788, 0.2163], ["O", "4c", 0.0358, 0.0599, 0.0625], ["O", "4c", 0.0427, 0.5678, 0.2577], ["O", "4c", 0.0572, 0.4201, 0.0853], ["O", "4c", 0.0565, 0.1897, 0.885], ["O", "4c", 0.0591, 0.7986, 0.8749], ["O", "4c", 0.0592, 0.9784, 0.6488], ["O", "4c", 0.0608, 0.3243, 0.9753], ["O", "4c", 0.061, 0.5153, 0.1652], ["O", "4c", 0.0653, 0.7261, 0.9772], ["O", "4c", 0.0648, 0.5958, 0.6288], ["O", "4c", 0.0677, 0.24, 0.4065], ["O", "4c", 0.0729, 0.828, 0.4017], ["O", "4c", 0.0821, 0.9752, 0.7738], ["O", "4c", 0.0926, 0.5807, 0.7965], ["O", "4c", 0.1001, 0.0258, 0.2637], ["O", "4c", 0.1024, 0.3105, 0.5079], ["O", "4c", 0.1018, 0.718, 0.507], ["O", "4c", 0.1175, 0.7799, 0.2102], ["O", "4c", 0.1376, 0.5187, 0.0259], ["O", "4c", 0.1389, 0.758, 0.0794], ["O", "4c", 0.1401, 0.5706, 0.3637], ["O", "4c", 0.1486, 0.9277, 0.3421], ["O", "4c", 0.1553, 0.4629, 0.9212], ["O", "4c", 0.1594, 0.2703, 0.634], ["O", "4c", 0.1582, 0.314, 0.7363], ["O", "4c", 0.1604, 0.7149, 0.7384], ["O", "4c", 0.174, 0.0878, 0.9426], ["O", "4c", 0.1818, 0.5173, 0.6859], ["O", "4c", 0.1843, 0.9729, 0.0243], ["O", "4c", 0.1887, 0.2361, 0.8397], ["O", "4c", 0.1879, 0.9871, 0.5954], ["O", "4c", 0.196, 0.8521, 0.8289], ["O", "4c", 0.1959, 0.0411, 0.1173], ["O", "4c", 0.2032, 0.0995, 0.2062], ["O", "4c", 0.2079, 0.4597, 0.225], ["O", "4c", 0.2131, 0.206, 0.4561], ["O", "4c", 0.2102, 0.8194, 0.4535], ["O", "4c", 0.2261, 0.0136, 0.5138], ["O", "4c", 0.2324, 0.0381, 0.6887], ["O", "4c", 0.232, 0.2662, 0.3511], ["O", "4c", 0.2343, 0.5307, 0.5959], ["O", "4c", 0.2358, 0.26, 0.0621], ["O", "4c", 0.2487, 0.4859, 0.1146]], "relaxed_in": "r²SCAN+D3", "starting_structure": "a measured one from the Crystallography Open Database", "before_relaxation": {"space_group": "C2", "cell": {"a": 12.726, "b": 7.38, "c": 42.358, "beta": 95.77}, "sites": [["Ca", "2a", 0, 0, 0], ["Ca", "2b", 0, 0.017, 0.5], ["Ca", "4c", 0.0329, 0.277, 0.3564], ["Ca", "4c", 0.0643, 0.768, 0.9269], ["Ca", "4c", 0.0737, 0.0261, 0.7142], ["Ca", "4c", 0.1011, 0.7537, 0.5693], ["Ca", "4c", 0.1043, 0.267, 0.5716], ["Ca", "4c", 0.1237, 0.515, 0.8587], ["Ca", "4c", 0.1274, 0.2707, 0.1422], ["Ca", "4c", 0.1275, 0.7757, 0.1409], ["Ca", "4c", 0.1521, 0.5176, 0.4274], ["Ca", "4c", 0.1764, 0.7809, 0.2878], ["Ca", "4c", 0.1838, 0.267, 0.7875], ["Ca", "4c", 0.1858, 0.2807, 0.2889], ["Ca", "4c", 0.2469, 0.2422, 0.0023], ["Ta", "2a", 0, 0.5389, 0], ["Ta", "2b", 0, 0.5151, 0.5], ["Ta", "4c", 0.0361, 0.7717, 0.3559], ["Ta", "4c", 0.0606, 0.2609, 0.9306], ["Ta", "4c", 0.0618, 0.5286, 0.2112], ["Ta", "4c", 0.0659, 0.0284, 0.2184], ["Ta", "4c", 0.0715, 0.5022, 0.7159], ["Ta", "4c", 0.1174, 0.017, 0.8559], ["Ta", "4c", 0.1305, 0.0341, 0.4284], ["Ta", "4c", 0.186, 0.776, 0.7839], ["Ta", "4c", 0.1892, 0.0075, 0.0707], ["Ta", "4c", 0.1894, 0.508, 0.0717], ["Ta", "4c", 0.2112, 0.021, 0.642], ["Ta", "4c", 0.2126, 0.523, 0.641], ["Ta", "4c", 0.2482, 0.7679, 0.4982], ["O", "4c", 0.0022, 0.713, 0.3122], ["O", "4c", 0.003, 0.517, 0.4538], ["O", "4c", 0.0062, 0.009, 0.4492], ["O", "4c", 0.0145, 0.316, 0.3046], ["O", "4c", 0.0176, 0.024, 0.1706], ["O", "4c", 0.0185, 0.282, 0.2163], ["O", "4c", 0.0361, 0.057, 0.0629], ["O", "4c", 0.044, 0.562, 0.2583], ["O", "4c", 0.0546, 0.426, 0.0843], ["O", "4c", 0.0563, 0.188, 0.8849], ["O", "4c", 0.0585, 0.8, 0.875], ["O", "4c", 0.0595, 0.983, 0.6489], ["O", "4c", 0.0603, 0.323, 0.9753], ["O", "4c", 0.0627, 0.512, 0.1662], ["O", "4c", 0.0661, 0.723, 0.9772], ["O", "4c", 0.0674, 0.603, 0.628], ["O", "4c", 0.0701, 0.24, 0.4066], ["O", "4c", 0.0728, 0.836, 0.402], ["O", "4c", 0.0803, 0.973, 0.7738], ["O", "4c", 0.0926, 0.579, 0.7965], ["O", "4c", 0.1, 0.034, 0.2633], ["O", "4c", 0.1004, 0.313, 0.5069], ["O", "4c", 0.1031, 0.72, 0.5064], ["O", "4c", 0.1182, 0.781, 0.2124], ["O", "4c", 0.1364, 0.515, 0.0267], ["O", "4c", 0.1399, 0.759, 0.0788], ["O", "4c", 0.1408, 0.573, 0.3629], ["O", "4c", 0.1449, 0.937, 0.3429], ["O", "4c", 0.1563, 0.454, 0.9223], ["O", "4c", 0.1603, 0.274, 0.6346], ["O", "4c", 0.16, 0.322, 0.7363], ["O", "4c", 0.1611, 0.717, 0.7388], ["O", "4c", 0.1745, 0.091, 0.9425], ["O", "4c", 0.1815, 0.52, 0.6857], ["O", "4c", 0.1834, 0.974, 0.0248], ["O", "4c", 0.1865, 0.233, 0.8399], ["O", "4c", 0.1889, 0.991, 0.596], ["O", "4c", 0.1946, 0.851, 0.8291], ["O", "4c", 0.1969, 0.041, 0.1171], ["O", "4c", 0.2046, 0.101, 0.2053], ["O", "4c", 0.208, 0.458, 0.2259], ["O", "4c", 0.2142, 0.209, 0.4563], ["O", "4c", 0.2135, 0.819, 0.4537], ["O", "4c", 0.2274, 0.013, 0.5136], ["O", "4c", 0.2336, 0.042, 0.6888], ["O", "4c", 0.2345, 0.271, 0.3513], ["O", "4c", 0.2348, 0.532, 0.5962], ["O", "4c", 0.2377, 0.262, 0.0633], ["O", "4c", 0.2466, 0.492, 0.1156]]}}, "values": {"volume_Å3_per_atom": 12.77, "density_g_per_cm3": 6.55, "formation_energy_eV_per_atom": -3.344, "band_gap_eV": 3.86, "least_direct_gap_eV": 3.98, "magnetic_order": "none"}, "measured": ["The calculation began from the structure of COD 1526160 (Grey et al., Journal of Solid State Chemistry, 2001)."], "notes_on_the_results": {"notes": ["Relaxed Ca₂Ta₂O₇: space group C2, 154 atoms in the primitive cell, 12.77 Å³ per atom, 6.55 g/cm³", "Neighbours: Ca1, Ca5, Ca6, Ca7 and Ca11 have 8 O at 2.29 to 2.92 Å [more O from 3.47 Å]. Ca2 has 8 O (2 at 2.16, 4 at 2.52 to 2.56 and 2 at 2.87 Å, the nearest two 178° apart) [distorted CaO₈ hexagonal bipyramid]. Ca3 has 7 O at 2.17 to 2.62 Å [1 more O at 3.18 Å]. Ca4 has 7 O (2 at 2.19 and 5 at 2.46 to 2.66 Å, the nearest two 168° apart) [1 more O at 3.17 Å]. Ca8 and Ca10 have 8 O at 2.36 to 3.05 Å [more O from 3.50 Å]. Ca9 and Ca12 have 7 O at 2.22 to 2.71 Å [more O from 3.18 Å]. Ca13 has 8 O (2 at 2.20 to 2.21 and 6 at 2.51 to 2.80 Å, the nearest two 173° apart) [CaO₈ hexagonal bipyramid]. Ca14 has 8 O (6 at 2.35 to 2.53 and 2 at 3.19 to 3.20 Å) [1 more O at 3.35 Å]. Ca15 has 8 O at 2.28 to 2.87 Å. Ta1, Ta2, Ta4, Ta5, Ta6, Ta8, Ta10, Ta11 and Ta13 have 6 O at 1.90 to 2.10 Å [TaO₆ octahedron, uneven bonds, angles 81 to 102°]. Ta3, Ta12, Ta14 and Ta15 have 6 O at 1.92 to 2.02 Å [TaO₆ octahedron, angles 84 to 99°]. Ta7 and Ta9 have 6 O at 1.90 to 2.11 Å [TaO₆ octahedron, uneven bonds, angles 80 to 111°]. O1, O5, O7, O10, O12, O13, O16, O18, O20, O22, O25, O26, O27, O29, O30, O33, O34, O42, O43, O46 and O47 have 2 Ta at 1.93 to 2.11 Å (133 to 147° apart) and 2 Ca at 2.46 to 2.92 Å. O2, O3, O4, O11, O14, O15, O21, O31, O35, O36, O37, O39 and O45 have 1 Ta at 1.90 to 1.99 Å and 3 Ca at 2.16 to 2.48 Å. O6, O9, O28 and O40 have 2 Ta at 1.93 to 1.96 Å (139 to 145° apart) and 1 Ca at 2.56 to 2.80 Å. O8, O24, O38, O41 and O49 have 2 Ta at 1.92 to 2.06 Å (132 to 144° apart) and 2 Ca (1 at 2.47 to 2.75 and 1 at 2.86 to 3.20 Å). O17 has 1 Ta at 1.90 Å and 3 Ca (1 at 2.17 and 2 at 2.44 Å). O19, O23 and O48 have 2 Ta at 1.96 to 2.02 Å (136 to 137° apart) and 2 Ca at 2.48 to 2.59 Å. O32 has 2 Ta at 1.98 and 2.10 Å (129° apart) and 2 Ca at 2.39 and 2.71 Å. O44 has 2 Ta at 1.96 Å (139° apart) and 2 Ca at 2.85 and 2.87 Å. The shortest Ca–Ta distance is 3.37 Å, Ca–Ca 3.59 Å and Ta–Ta 3.63 Å.", "DFT ends in this structure both from the starting structure and from a learned potential's guess.", "Formation energy: −3.344 eV per atom, from fcc Ca (space group Fm-3m), bcc Ta (space group Im-3m) and O₂ molecules.", "Magnetism: no moments survive from a start with parallel spins.", "Band gap (r²SCAN+D3): 3.86 eV, indirect, from the zone-boundary point k = (1, 0, 0) to Γ. The least direct gap is 3.98 eV, at Γ. Here k is in the reciprocal axes of the conventional cell."]}, "run_times": {"this_calculation": ["The learned potential PET-MAD, first guess at the structure, which DFT may not use (154 atoms): 81 s on 4 vCPUs (Intel Xeon).", "r²SCAN+D3 single point, 3 runs (154 atoms): from 2.9 min (9 k-points, spin-polarised) to 4.5 min (25 k-points) on 16 vCPUs, summing to 10 min.", "r²SCAN+D3 relaxation, 2 runs (154 atoms, 9 k-points, 10 steps): 3.3 to 3.7 min each on 16 vCPUs.", "r²SCAN+D3 single point with band energies, 2 runs (154 atoms, 12 k-points): 4.0 min (bands at 20 k-points) and 4.1 min (bands at 24 k-points) on 16 vCPUs (AMD EPYC).", "s-dftd3, D3 dispersion energies at several volumes (154 atoms): 1 s on 4 vCPUs (Intel Xeon).", "Together these used 6.9 vCPU-hours."]}}